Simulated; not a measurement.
{"formula": "C15H19AuClN3O", "space_group": "P2_1", "property": "relaxed structure and formation energy", "method": {"name": "r²SCAN+rVV10", "program": "dft", "known_error": "On molecular and organic crystals with hydrogen in our tests, none with a Hubbard U, it put 14 formation energies 0.1 eV per atom below their measured enthalpies, and made volumes 5% too small, on average. Its competing phases and elements may have used any of our builds. Put on one zero, their energies agreed within 0.13 meV per atom in nine of ten, but about one magnetic run in fifty ended in another state."}, "notes": ["The values with spin–orbit coupling rest on a further run, with no atom moved. All the others leave it out.", "The hull is built from a list of measured and predicted phases of these elements, in the same method. Most of those were relaxed by a learned potential and then loosely by DFT, which in a few left the potential's cell as it was.", "In our tests the cohesive energies of 22 transition metals missed by 0.4 eV per atom on average, and a compound carries its elements' errors in proportion.", "The formation energy leaves out zero-point energy, which matters with so much hydrogen.", "The cohesive energy is relative to free atoms, and not to free molecules.", "An organic compound can lie far above the hull and still keep, since its bonds change only over high barriers.", "The groups are judged by their atoms' distances, and leave out bonds to metals.", "A label such as N1 counts that element's sites, in the structure's order.", "The formation energy is relative to N₂ molecules, H₂ molecules, fcc Au, graphite, O₂ molecules and Cl₂ molecules.", "Our list of phases has no other structure of this formula, so none was compared.", "In a crystal of molecules, the gap in r²SCAN+rVV10 was typically 35 to 45% narrower than by G₀W₀ in our tests."], "structure": {"cell": {"a": 9.442, "b": 8.702, "c": 9.603, "beta": 93.91}, "sites": [["N", "2a", 0.0458, 0, 0.2066], ["N", "2a", 0.058, 0.1512, 0.1719], ["N", "2a", 0.2675, 0.0631, 0.1758], ["H", "2a", 0.0113, 0.6536, 0.2785], ["H", "2a", 0.0641, 0.8194, 0.9301], ["H", "2a", 0.0424, 0.0786, 0.8885], ["H", "2a", 0.0997, 0.0678, 0.5065], ["H", "2a", 0.159, 0.6787, 0.8432], ["H", "2a", 0.1484, 0.2171, 0.8095], ["H", "2a", 0.1628, 0.4301, 0.5838], ["H", "2a", 0.2085, 0.8323, 0.2289], ["H", "2a", 0.2597, 0.9599, 0.5206], ["H", "2a", 0.225, 0.5892, 0.3842], ["H", "2a", 0.2574, 0.1519, 0.5812], ["H", "2a", 0.2828, 0.9209, 0.9104], ["H", "2a", 0.3323, 0.4072, 0.7925], ["H", "2a", 0.3609, 0.8629, 0.7567], ["H", "2a", 0.3693, 0.057, 0.8097], ["H", "2a", 0.3837, 0.2186, 0.394], ["H", "2a", 0.4345, 0.9367, 0.1063], ["H", "2a", 0.4446, 0.1362, 0.0823], ["H", "2a", 0.4521, 0.7344, 0.3957], ["Au", "2a", 0.2625, 0.4014, 0.1163], ["C", "2a", 0.0662, 0.8523, 0.7053], ["C", "2a", 0.064, 0.7506, 0.835], ["C", "2a", 0.0802, 0.117, 0.789], ["C", "2a", 0.1638, 0.9911, 0.7168], ["C", "2a", 0.1758, 0.9493, 0.2085], ["C", "2a", 0.1964, 0.0455, 0.5717], ["C", "2a", 0.1916, 0.1945, 0.1538], ["C", "2a", 0.2626, 0.4918, 0.5887], ["C", "2a", 0.3016, 0.9551, 0.804], ["C", "2a", 0.2972, 0.5831, 0.4768], ["C", "2a", 0.3576, 0.4793, 0.7052], ["C", "2a", 0.4188, 0.0472, 0.1566], ["C", "2a", 0.4245, 0.6638, 0.4831], ["C", "2a", 0.482, 0.1537, 0.3988], ["C", "2a", 0.4859, 0.5596, 0.712], ["O", "2a", 0.01, 0.3226, 0.3975], ["Cl", "2a", 0.3452, 0.645, 0.0828]], "relaxed_in": "r²SCAN+rVV10", "before_relaxation": {"source": "a measured one from the Crystallography Open Database", "space_group": "P2_1", "cell": {"a": 9.49, "b": 8.744, "c": 9.971, "beta": 95.36}, "sites": [["N", "2a", 0.0483, 0, 0.1981], ["N", "2a", 0.0615, 0.1537, 0.1638], ["N", "2a", 0.2684, 0.0639, 0.1671], ["H", "2a", 0.0039, 0.6349, 0.2673], ["H", "2a", 0.0604, 0.8178, 0.9159], ["H", "2a", 0.073, 0.0862, 0.8722], ["H", "2a", 0.0908, 0.0673, 0.5255], ["H", "2a", 0.1438, 0.6878, 0.8488], ["H", "2a", 0.1451, 0.203, 0.7808], ["H", "2a", 0.1786, 0.4422, 0.5844], ["H", "2a", 0.2036, 0.8498, 0.2172], ["H", "2a", 0.2085, 0.9423, 0.5196], ["H", "2a", 0.2473, 0.5734, 0.3999], ["H", "2a", 0.2492, 0.1077, 0.5702], ["H", "2a", 0.2876, 0.9282, 0.8824], ["H", "2a", 0.334, 0.424, 0.7787], ["H", "2a", 0.3411, 0.8585, 0.7515], ["H", "2a", 0.3621, 0.0331, 0.7828], ["H", "2a", 0.3919, 0.1973, 0.3882], ["H", "2a", 0.4349, 0.9486, 0.1125], ["H", "2a", 0.4489, 0.1257, 0.0951], ["H", "2a", 0.4613, 0.6993, 0.4142], ["Au", "2a", 0.2648, 0.4018, 0.1134], ["C", "2a", 0.0572, 0.8465, 0.7075], ["C", "2a", 0.0587, 0.7499, 0.8388], ["C", "2a", 0.0863, 0.1137, 0.781], ["C", "2a", 0.1576, 0.9811, 0.7128], ["C", "2a", 0.1766, 0.9503, 0.1983], ["C", "2a", 0.1785, 0.0291, 0.5686], ["C", "2a", 0.1932, 0.195, 0.1474], ["C", "2a", 0.2666, 0.4897, 0.5887], ["C", "2a", 0.3002, 0.9471, 0.7894], ["C", "2a", 0.3067, 0.57, 0.4795], ["C", "2a", 0.3594, 0.4805, 0.7058], ["C", "2a", 0.4193, 0.0464, 0.1545], ["C", "2a", 0.4349, 0.6454, 0.4882], ["C", "2a", 0.4757, 0.1416, 0.3945], ["C", "2a", 0.4893, 0.5549, 0.7142], ["O", "2a", 0.0234, 0.3145, 0.3853], ["Cl", "2a", 0.3486, 0.6412, 0.0836]]}}, "values": {"formation_energy_eV_per_atom": -0.116, "energy_above_hull_meV_per_atom": 201, "cohesive_energy_eV_per_atom": 4.68, "band_gap_eV": 4.17, "gap_is_direct": false, "least_direct_gap_eV": 4.22, "density_g_per_cm3": 2.07, "volume_Å3_per_atom": 9.84, "magnetic_order": "none", "formation_energy_with_spin_orbit_eV_per_atom": -0.115, "band_gap_with_spin_orbit_eV": 4.12, "least_direct_gap_with_spin_orbit_eV": 4.14, "covalent_groups_of_non_metals_per_formula_unit": {"C15H19N3O": 1}, "dimensions_of_bonding": 0, "is_polar": true, "nearest_neighbours_Å": {"H–C": 1.08, "C–O": 1.21, "N–C": 1.3, "C–C": 1.39, "Au–C": 1.96, "Au–Cl": 2.29}, "neighbours": {"N1": "1 C at 1.30 Å and 1 N at 1.36 Å (C–N–N 104°)", "N2": "2 C at 1.34 and 1.44 Å and 1 N at 1.36 Å", "N3": "3 C (1 at 1.36, 1 at 1.37 and 1 at 1.46 Å)", "H1, H2, H3, H4, H5, H6, H7, H8, H9, H10, H11, H12, H13, H14, H15, H16, H17, H18 and H19": "1 C at 1.08 to 1.09 Å", "Au": "1 C at 1.96 Å and 1 Cl at 2.29 Å (C–Au–Cl 177°)", "C1": "1 O at 1.21 Å and 2 C at 1.52 and 1.53 Å", "C2 and C12": "2 H at 1.09 Å (107° apart), 1 N at 1.44 to 1.46 Å and 1 C at 1.50 to 1.53 Å (N–C–C 111 to 115°)", "C3, C6 and C9": "3 H at 1.09 Å and 1 C at 1.52 to 1.54 Å", "C4": "4 C (2 at 1.52, 1 at 1.53 and 1 at 1.54 Å)", "C5": "1 H at 1.08 Å and 2 N at 1.30 and 1.37 Å (N–C–N 111°)", "C7": "2 N at 1.34 and 1.36 Å (104° apart) and 1 Au at 1.96 Å", "C8, C10, C11, C13 and C14": "1 H at 1.08 to 1.09 Å and 2 C at 1.39 to 1.40 Å (C–C–C 120 to 121°)", "C15": "3 C (1 at 1.39, 1 at 1.40 and 1 at 1.50 Å)", "O": "1 C at 1.21 Å", "Cl": "1 Au at 2.29 Å"}, "lowest_mixture_of_other_formulas": [{"formula": "C", "share_of_atoms": 0.331}, {"formula": "CH4", "space_group": "I-43m", "share_of_atoms": 0.219, "formation_energy_eV_per_atom": -0.258, "structure_is_from": "the Materials Project"}, {"formula": "NH3·H2O", "space_group": "Pbca", "share_of_atoms": 0.175, "formation_energy_eV_per_atom": -0.675}, {"formula": "NH4Cl", "space_group": "P-43m", "share_of_atoms": 0.15, "formation_energy_eV_per_atom": -0.706, "structure_is_from": "the Materials Project"}, {"formula": "NH3", "space_group": "P2_13", "share_of_atoms": 0.1, "formation_energy_eV_per_atom": -0.365, "structure_is_from": "the Materials Project"}, {"formula": "Au", "share_of_atoms": 0.025}], "energy_above_that_mixture_meV_per_atom": 201}, "measured": ["Measured at 120 K: a = 9.490 Å, b = 8.744 Å, c = 9.971 Å and β = 95.36° (Inorganic Chemistry, 2010; COD 4315589). The relaxed volume is 4.4% smaller. In the measured cell, the relaxed fractional coordinates put every atom but H within 0.20 Å of its measured place, and every H within 0.50 Å. A measured place of H is often rough, above all where it was found with X-rays, which hardly see H and put it too near the atom that it is bonded to. One C atom's nearest O in the measured crystal lies at 1.18 Å, and in the relaxed one those two lie 1.21 Å apart. Either the calculation or the measurement may be at fault, since published coordinates are often much less sure than the cell."], "notes_on_the_results": {"notes": ["DFT reaches this structure both by itself and after a learned potential has taken the relaxation's first steps. No distortion of lower symmetry was looked for, except any that an order of spins or orbitals brings, so the crystal may be unstable against one.", "The strongest bonds, judged by their lengths, form separate AuC₁₅ON₃H₁₉Cl groups, and the shortest contact between those is H–H at 2.27 Å. Between atoms other than H it is C–O at 3.26 Å.", "No moments survive from a start with parallel spins.", "The band gap is indirect, from Γ to the zone-boundary point k = (0, 0, 0.5). The least direct gap lies at a point near k = (0.07, 0, 0.27). Here k is in the reciprocal axes of the conventional cell."]}, "run_times": {"relaxation_and_ground_state": ["The learned potential PET-MAD, first guess at the structure, which DFT may not use (80 atoms): 72 s on 4 vCPUs (AMD EPYC).", "r²SCAN+rVV10 single point, 3 runs (80 atoms): from 7 s (8 k-points) to 46 s (12 k-points, spin-polarised) on 16 vCPUs, summing to 95 s.", "r²SCAN+rVV10 relaxation, 4 runs (80 atoms): from 26 s (16 k-points, 2 steps) to 1.7 min (12 k-points, 14 steps) on 16 vCPUs (Intel Xeon), summing to 4.2 min.", "r²SCAN+rVV10 single point with band energies, 3 runs (80 atoms, 16 k-points): from 31 s (bands at 15 k-points) to 78 s (bands at 34 k-points) on 16 vCPUs (Intel Xeon), summing to 2.9 min.", "r²SCAN+rVV10+SOC single point with band energies (80 atoms, 8 k-points, bands at 14 k-points): 32 s on 16 vCPUs (AMD EPYC).", "Together these used 2.5 vCPU-hours."]}}